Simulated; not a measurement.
{"material": "amorphous Ga₁O₁.₂₉N₀.₁₄ on monolayer WS₂", "family": "amorphous insulators on monolayer channels", "design": {"channel": "WS2", "host": "Ga", "guest": null, "share": 0.3, "nitrogen": 0.1}, "what": "one periodic stack of amorphous Ga₁O₁.₂₉N₀.₁₄ and monolayer WS₂, with two interfaces", "formula": "Ga57W12H8N9O76S24", "method": "A stack is periodic, with one perfect trigonal prismatic sheet of 12 formula units between the two faces of a film of the insulator. The film was melted and quenched alone by the learned potential PET-MAD, with every mass set to 25 u, and four hydrogens on each face, which extra anions balance (two H₂O in an oxide). Restraints kept it within 21 Å, the anions apart, and each hydrogen on an anion near its face. That potential, with D3's dispersion, laid the sheet on the film and set the stack's height. Then r²SCAN+rVV10 relaxed its atoms for up to about eight steps at Γ, and r²SCAN at one other k-point lined up the sheet and the film's middle by the potentials at their atoms. The insulator's edges are medians over 6 cells of the glass alone, which PET-MAD quenched and r²SCAN relaxed. They are from PBE0 with 1/ε∞ of exact exchange, in one snapshot of PET-MAD's zero-point and 300 K vibrations. The sheet is cut from the 2H crystal, as r²SCAN+rVV10 relaxes that. Its edges are the free sheet's in HSE06, each moved as spin–orbit coupling moves r²SCAN's. The code is our DFT code, but for the crystal, the spin–orbit shifts and the glass's ε∞, which are VASP's.", "check_against_measurements": {"summary": "This method failed its check, against 20 barriers for holes by photoemission on MoS₂ and WS₂ of one or more layers. A change of insulator was 1.31 eV off (root mean square), where 0.5 was allowed and predicting no change gives 1.28. The values were 1.0 eV off, and the worst, one each of TiO₂ and ZnO, 2.5 eV. Three changes of channel on silica were 0.95 eV off, against 0.57. Six conduction edges by internal photoemission were from 0.4 eV too low to 1.4 eV too high. These figures are from before hydrogen was tethered to the anions in the melt. The channel's gap, which the barrier for electrons subtracts, is unchecked, as are the density, the permittivity and the bonds.", "properties": {}}, "caveats": ["The barriers rest on the dipoles of the film's faces, which the potential and the assumed amount of hydrogen set, and the standard errors leave that out. The potential feels no long-range field, and nothing keeps a film unpolarised. So a stack's barriers are for the film's middle, between faces whose own can differ by 2 eV. An insulator that is grown on a sheet may meet it quite differently, and its screening of the sheet's gap isn't included.", "A stack has a gap if r²SCAN gives it over 0.3 eV at its one k-point. The others are averaged in, and the mean is unsound if they are the majority.", "By our own rule, a cell is partly crystallised if its cations' strongest Bragg peak is over half a perfect crystal's. Glassy ones have 0.15 to 0.4 of it, and some lie between.", "The hybrid's gaps of these glasses can miss those of real films by about 2 eV either way. Silica's is 9.9 eV against a measured 8.9 (Afanas'ev and Stesmans, 2000).", "The quick quench leaves defects in some films, such as molecules of water, or silicon with under four anions."], "this_stack": {"electron_barrier_ev": -0.927, "hole_barrier_ev": 3.125, "r2scan_gap_at_one_k_point_ev": 1.271}, "mean_of_all_stacks": {"electron_barrier_ev": -0.213, "hole_barrier_ev": 2.412, "percent_with_a_gap": 93.75}, "partly_crystallised": false, "strongest_bragg_peak_of_the_cations": 0.249, "closest_pair_across_without_hydrogen": {"atoms": "S–O", "angstrom": 2.65}, "hydrogens_on_no_anion": 0, "oxygens_with_two_or_more_hydrogens": 0, "quench_ps": 14.1, "structure_from_learned_potential": {"lattice_angstrom": [[10.97, 0.0, 0.0], [-5.485, 9.5, 0.0], [0.0, 0.0, 25.935]], "sites_fractional": [["W", 0.1719, 0.7147, 0.0617], ["S", 0.8395, 0.382, 0.0014], ["S", 0.8381, 0.3807, 0.1223], ["W", 0.3396, 0.0487, 0.0614], ["S", 0.0052, 0.715, 0.0018], ["S", 0.0063, 0.7151, 0.1226], ["W", 0.1728, 0.2157, 0.0619], ["S", 0.8394, 0.88, 0.0029], ["S", 0.8396, 0.8816, 0.1225], ["W", 0.3389, 0.5502, 0.0604], ["S", 0.0065, 0.2157, 0.0024], ["S", 0.0067, 0.2153, 0.1225], ["W", 0.5055, 0.8814, 0.0613], ["S", 0.1705, 0.5479, 0.0008], ["S", 0.1735, 0.5489, 0.1217], ["W", 0.5059, 0.3815, 0.0615], ["S", 0.1713, 0.0482, 0.0017], ["S", 0.174, 0.05, 0.1219], ["W", 0.6726, 0.7148, 0.0625], ["S", 0.3389, 0.3813, 0.0009], ["S", 0.3394, 0.3856, 0.12], ["W", 0.8398, 0.048, 0.0622], ["S", 0.5082, 0.7161, 0.0011], ["S", 0.5046, 0.7148, 0.1216], ["W", 0.6728, 0.215, 0.0613], ["S", 0.3387, 0.8817, 0.0011], ["S", 0.3392, 0.8826, 0.1217], ["W", 0.8396, 0.5479, 0.0622], ["S", 0.5059, 0.215, 0.0009], ["S", 0.506, 0.2151, 0.1212], ["W", 0.0061, 0.881, 0.0624], ["S", 0.6731, 0.5491, 0.0021], ["S", 0.6714, 0.547, 0.1223], ["W", 0.0054, 0.382, 0.062], ["S", 0.6743, 0.0481, 0.0016], ["S", 0.6716, 0.0481, 0.1216], ["O", 0.5665, 0.6068, 0.2365], ["O", 0.4627, 0.7583, 0.6537], ["O", 0.0833, 0.5367, 0.3375], ["Ga", 0.7216, 0.5534, 0.4466], ["O", 0.708, 0.1744, 0.4327], ["O", 0.1369, 0.6484, 0.5105], ["O", 0.9099, 0.3075, 0.8753], ["Ga", 0.329, 0.9922, 0.3369], ["Ga", 0.3923, 0.4311, 0.4831], ["O", 0.3088, 0.2533, 0.4546], ["Ga", 0.8609, 0.5153, 0.5497], ["N", 0.447, 0.1226, 0.5104], ["O", 0.2959, 0.4216, 0.3793], ["Ga", 0.3063, 0.3126, 0.6707], ["O", 0.1008, 0.3188, 0.5249], ["O", 0.7115, 0.1938, 0.3076], ["Ga", 0.0786, 0.8703, 0.8165], ["Ga", 0.0119, 0.0607, 0.8775], ["Ga", 0.211, 0.979, 0.6945], ["O", 0.58, 0.5691, 0.7971], ["Ga", 0.1299, 0.4791, 0.4876], ["O", 0.5885, 0.1143, 0.6549], ["O", 0.1539, 0.9998, 0.7606], ["O", 0.9161, 0.4106, 0.5131], ["N", 0.7522, 0.4889, 0.8779], ["O", 0.8129, 0.7664, 0.431], ["N", 0.6993, 0.3695, 0.5888], ["Ga", 0.499, 0.6945, 0.2781], ["O", 0.1523, 0.6307, 0.7151], ["O", 0.3631, 0.269, 0.2006], ["Ga", 0.5714, 0.6701, 0.6606], ["Ga", 0.7873, 0.3265, 0.7478], ["O", 0.8768, 0.9261, 0.6074], ["O", 0.9284, 0.7383, 0.7023], ["O", 0.8639, 0.0342, 0.9126], ["Ga", 0.9099, 0.1191, 0.7715], ["Ga", 0.4808, 0.8778, 0.4134], ["O", 0.5849, 0.6642, 0.3404], ["O", 0.4844, 0.4293, 0.5441], ["Ga", 0.5693, 0.0141, 0.8084], ["O", 0.6454, 0.3647, 0.4726], ["O", 0.6618, 0.7601, 0.7222], ["O", 0.5947, 0.9815, 0.5762], ["O", 0.3207, 0.5466, 0.4722], ["O", 0.8737, 0.1896, 0.601], ["Ga", 0.4598, 0.9224, 0.6415], ["O", 0.3515, 0.5957, 0.741], ["Ga", 0.852, 0.8352, 0.7377], ["Ga", 0.7585, 0.5867, 0.8189], ["Ga", 0.4709, 0.4111, 0.2451], ["Ga", 0.0581, 0.3642, 0.8257], ["O", 0.4511, 0.0148, 0.3898], ["O", 0.8121, 0.3829, 0.6786], ["O", 0.6447, 0.7683, 0.5403], ["N", 0.0688, 0.1908, 0.8222], ["Ga", 0.5873, 0.2702, 0.3082], ["O", 0.1073, 0.9684, 0.8745], ["Ga", 0.024, 0.1455, 0.4922], ["O", 0.5455, 0.5397, 0.4386], ["Ga", 0.6919, 0.4545, 0.6545], ["Ga", 0.2818, 0.588, 0.6727], ["O", 0.7857, 0.6143, 0.5161], ["Ga", 0.7404, 0.8101, 0.3707], ["Ga", 0.7635, 0.9839, 0.573], ["O", 0.0189, 0.076, 0.427], ["O", 0.0287, 0.3861, 0.428], ["O", 0.604, 0.8163, 0.4266], ["Ga", 0.1206, 0.4017, 0.3642], ["Ga", 0.843, 0.3505, 0.4473], ["Ga", 0.339, 0.2722, 0.3717], ["O", 0.4554, 0.8197, 0.7957], ["O", 0.019, 0.2447, 0.3266], ["O", 0.3558, 0.7126, 0.379], ["O", 0.6128, 0.1647, 0.7602], ["O", 0.3399, 0.163, 0.6706], ["N", 0.6417, 0.4163, 0.2633], ["O", 0.3847, 0.8529, 0.4756], ["O", 0.3098, 0.5913, 0.2759], ["N", 0.8127, 0.0123, 0.2382], ["O", 0.5193, 0.2828, 0.3753], ["Ga", 0.4723, 0.3926, 0.7676], ["O", 0.9065, 0.6599, 0.3102], ["Ga", 0.0005, 0.6388, 0.7381], ["Ga", 0.4414, 0.6036, 0.3982], ["O", 0.4047, 0.4987, 0.6539], ["Ga", 0.5615, 0.3051, 0.5368], ["N", 0.7064, 0.6288, 0.6292], ["Ga", 0.6956, 0.0174, 0.2898], ["O", 0.1193, 0.9983, 0.2491], ["O", 0.7662, 0.9852, 0.3521], ["O", 0.855, 0.7835, 0.2425], ["Ga", 0.9772, 0.6075, 0.3638], ["O", 0.9372, 0.3017, 0.7644], ["Ga", 0.0198, 0.8458, 0.2869], ["Ga", 0.9126, 0.7675, 0.6293], ["N", 0.5923, 0.0883, 0.8746], ["O", 0.8386, 0.5013, 0.41], ["O", 0.3179, 0.8609, 0.5886], ["O", 0.1179, 0.7384, 0.7956], ["O", 0.1274, 0.0979, 0.5392], ["O", 0.2028, 0.8247, 0.3068], ["O", 0.2876, 0.3263, 0.7405], ["Ga", 0.6434, 0.6074, 0.5586], ["O", 0.8346, 0.5063, 0.7715], ["O", 0.9527, 0.907, 0.3479], ["O", 0.3619, 0.9496, 0.7012], ["Ga", 0.0668, 0.3382, 0.5955], ["O", 0.402, 0.2426, 0.8104], ["Ga", 0.7303, 0.8369, 0.478], ["Ga", 0.2522, 0.67, 0.7809], ["Ga", 0.7384, 0.6055, 0.268], ["Ga", 0.0672, 0.0611, 0.6068], ["O", 0.5203, 0.8697, 0.2862], ["O", 0.1001, 0.9285, 0.637], ["Ga", 0.959, 0.0861, 0.36], ["O", 0.8356, 0.0191, 0.506], ["O", 0.8768, 0.779, 0.804], ["Ga", 0.0688, 0.9304, 0.4085], ["Ga", 0.2703, 0.1039, 0.4987], ["O", 0.9817, 0.6615, 0.5943], ["Ga", 0.5498, 0.1903, 0.4319], ["Ga", 0.2207, 0.1812, 0.7903], ["N", 0.1632, 0.5253, 0.6141], ["O", 0.4282, 0.1068, 0.2829], ["Ga", 0.2562, 0.6905, 0.3142], ["Ga", 0.7682, 0.1094, 0.8829], ["Ga", 0.5224, 0.7007, 0.7719], ["O", 0.1907, 0.54, 0.8324], ["Ga", 0.2891, 0.1451, 0.2534], ["O", 0.1488, 0.9287, 0.4737], ["Ga", 0.4947, 0.1582, 0.7053], ["Ga", 0.4494, 0.9608, 0.5344], ["O", 0.2289, 0.0683, 0.3698], ["O", 0.7509, 0.0311, 0.8116], ["Ga", 0.1943, 0.7895, 0.4632], ["O", 0.5684, 0.3672, 0.7104], ["O", 0.0949, 0.7654, 0.4028], ["O", 0.3416, 0.2981, 0.2995], ["O", 0.9245, 0.0169, 0.7211], ["Ga", 0.1624, 0.6775, 0.5833], ["Ga", 0.7506, 0.2456, 0.6223], ["O", 0.1392, 0.2388, 0.6334], ["H", 0.8101, 0.2572, 0.3148], ["H", 0.8277, 0.8578, 0.2366], ["H", 0.7807, 0.0243, 0.2027], ["H", 0.9149, 0.09, 0.2416], ["H", 0.8735, 0.3723, 0.8792], ["H", 0.6651, 0.3907, 0.876], ["H", 0.5177, 0.0488, 0.9024], ["H", 0.7423, 0.5315, 0.9114]]}, "structure_after_r2scan": {"lattice_angstrom": [[10.97, 0.0, 0.0], [-5.485, 9.5, 0.0], [0.0, 0.0, 25.935]], "sites_fractional": [["W", 0.2229, 0.7624, 0.0608], ["S", 0.89, 0.4303, 0.0006], ["S", 0.8902, 0.4291, 0.1218], ["W", 0.39, 0.0968, 0.0608], ["S", 0.0559, 0.762, 0.0006], ["S", 0.0574, 0.7622, 0.1222], ["W", 0.2234, 0.263, 0.0607], ["S", 0.8914, 0.9276, 0.0022], ["S", 0.891, 0.9296, 0.1222], ["W", 0.3904, 0.5976, 0.06], ["S", 0.0562, 0.262, 0.0003], ["S", 0.0574, 0.263, 0.1216], ["W", 0.5562, 0.9296, 0.0606], ["S", 0.2224, 0.5961, 0.9999], ["S", 0.2238, 0.5961, 0.1212], ["W", 0.5558, 0.4292, 0.061], ["S", 0.2222, 0.0954, 0.0002], ["S", 0.223, 0.096, 0.1209], ["W", 0.7232, 0.7631, 0.0618], ["S", 0.39, 0.4297, 0.9999], ["S", 0.3893, 0.432, 0.1202], ["W", 0.8908, 0.0959, 0.0611], ["S", 0.5587, 0.7644, 0.0001], ["S", 0.5554, 0.7633, 0.1215], ["W", 0.7228, 0.264, 0.061], ["S", 0.3893, 0.9294, 0.0003], ["S", 0.3898, 0.9298, 0.1213], ["W", 0.8903, 0.5961, 0.0616], ["S", 0.5565, 0.2634, 0.0001], ["S", 0.5558, 0.2629, 0.1216], ["W", 0.0572, 0.9283, 0.0616], ["S", 0.7238, 0.5971, 0.0014], ["S", 0.7225, 0.5952, 0.122], ["W", 0.0567, 0.4292, 0.0608], ["S", 0.7243, 0.0977, 0.001], ["S", 0.7227, 0.0966, 0.1209], ["O", 0.5623, 0.6043, 0.2385], ["O", 0.4499, 0.7457, 0.654], ["O", 0.0721, 0.5256, 0.3379], ["Ga", 0.7086, 0.5412, 0.4464], ["O", 0.694, 0.1612, 0.4349], ["O", 0.1257, 0.6366, 0.5107], ["O", 0.8924, 0.2954, 0.874], ["Ga", 0.3205, 0.9849, 0.3358], ["Ga", 0.3785, 0.418, 0.4844], ["O", 0.296, 0.2407, 0.4562], ["Ga", 0.8477, 0.5029, 0.5496], ["N", 0.4347, 0.1105, 0.5116], ["O", 0.2838, 0.41, 0.3809], ["Ga", 0.2925, 0.2999, 0.6707], ["O", 0.0868, 0.3053, 0.525], ["O", 0.7037, 0.1876, 0.3096], ["Ga", 0.0649, 0.8568, 0.8167], ["Ga", 0.995, 0.0479, 0.8776], ["Ga", 0.1969, 0.9654, 0.6947], ["O", 0.5656, 0.5554, 0.7964], ["Ga", 0.1172, 0.4664, 0.4879], ["O", 0.5735, 0.1024, 0.6543], ["O", 0.1388, 0.9857, 0.7605], ["O", 0.9037, 0.3989, 0.5133], ["N", 0.7373, 0.4727, 0.8769], ["O", 0.7988, 0.753, 0.4314], ["N", 0.6872, 0.3575, 0.5889], ["Ga", 0.4901, 0.6867, 0.2803], ["O", 0.1394, 0.6184, 0.7142], ["O", 0.3581, 0.269, 0.2006], ["Ga", 0.5593, 0.6576, 0.6607], ["Ga", 0.7746, 0.3138, 0.7476], ["O", 0.8633, 0.9134, 0.608], ["O", 0.9149, 0.725, 0.7022], ["O", 0.8475, 0.0236, 0.9119], ["Ga", 0.8958, 0.1063, 0.7717], ["Ga", 0.4693, 0.868, 0.4135], ["O", 0.571, 0.6533, 0.3428], ["O", 0.4723, 0.417, 0.5452], ["Ga", 0.5557, 0.0013, 0.8077], ["O", 0.6321, 0.3529, 0.4727], ["O", 0.6494, 0.7482, 0.7221], ["O", 0.5821, 0.9683, 0.5766], ["O", 0.308, 0.5344, 0.4738], ["O", 0.8602, 0.1769, 0.6012], ["Ga", 0.4468, 0.9097, 0.6419], ["O", 0.339, 0.5829, 0.7409], ["Ga", 0.8397, 0.8227, 0.7378], ["Ga", 0.7438, 0.5727, 0.8185], ["Ga", 0.4642, 0.4082, 0.2457], ["Ga", 0.0431, 0.351, 0.8259], ["O", 0.4399, 0.0051, 0.3898], ["O", 0.7991, 0.3699, 0.6785], ["O", 0.6331, 0.7565, 0.5408], ["N", 0.0541, 0.1781, 0.8222], ["Ga", 0.5788, 0.2638, 0.3081], ["O", 0.0921, 0.9577, 0.8738], ["Ga", 0.0124, 0.1327, 0.4921], ["O", 0.5323, 0.5283, 0.4406], ["Ga", 0.6793, 0.4422, 0.6542], ["Ga", 0.2695, 0.5752, 0.6726], ["O", 0.7726, 0.6016, 0.5162], ["Ga", 0.7281, 0.7995, 0.3717], ["Ga", 0.7501, 0.97, 0.573], ["O", 0.0085, 0.064, 0.4272], ["O", 0.0165, 0.3744, 0.4281], ["O", 0.5911, 0.8058, 0.4278], ["Ga", 0.1096, 0.3903, 0.364], ["Ga", 0.831, 0.3381, 0.4474], ["Ga", 0.3292, 0.2635, 0.371], ["O", 0.4419, 0.8066, 0.7951], ["O", 0.0111, 0.2332, 0.3264], ["O", 0.341, 0.7005, 0.3813], ["O", 0.6002, 0.1519, 0.7593], ["O", 0.3251, 0.1497, 0.671], ["N", 0.634, 0.4101, 0.2636], ["O", 0.3734, 0.8423, 0.476], ["O", 0.3012, 0.5811, 0.2783], ["N", 0.799, 0.9988, 0.2407], ["O", 0.5096, 0.2744, 0.3756], ["Ga", 0.4575, 0.3795, 0.7665], ["O", 0.8982, 0.6506, 0.31], ["Ga", 0.9872, 0.6255, 0.7378], ["Ga", 0.4288, 0.5927, 0.4001], ["O", 0.3925, 0.4861, 0.6543], ["Ga", 0.5494, 0.2933, 0.5369], ["N", 0.6938, 0.6164, 0.6292], ["Ga", 0.6845, 0.0094, 0.2925], ["O", 0.114, 0.9933, 0.251], ["O", 0.7568, 0.9755, 0.3539], ["O", 0.8517, 0.777, 0.2415], ["Ga", 0.9653, 0.5962, 0.3638], ["O", 0.9243, 0.2893, 0.7637], ["Ga", 0.0131, 0.8376, 0.287], ["Ga", 0.8994, 0.7543, 0.6293], ["N", 0.5754, 0.0773, 0.8734], ["O", 0.8267, 0.4896, 0.4102], ["O", 0.3046, 0.848, 0.5892], ["O", 0.1046, 0.7256, 0.7949], ["O", 0.1129, 0.0833, 0.5398], ["O", 0.194, 0.8158, 0.307], ["O", 0.2719, 0.3134, 0.7403], ["Ga", 0.6309, 0.595, 0.5587], ["O", 0.8204, 0.4934, 0.7709], ["O", 0.9431, 0.896, 0.3483], ["O", 0.3483, 0.9369, 0.7015], ["Ga", 0.0536, 0.3252, 0.5955], ["O", 0.388, 0.2262, 0.8078], ["Ga", 0.7179, 0.8247, 0.4784], ["Ga", 0.2397, 0.6581, 0.7803], ["Ga", 0.7345, 0.5989, 0.2664], ["Ga", 0.0535, 0.0476, 0.6073], ["O", 0.5088, 0.8608, 0.2906], ["O", 0.0868, 0.9152, 0.637], ["Ga", 0.9501, 0.0744, 0.3598], ["O", 0.8242, 0.0061, 0.5063], ["O", 0.863, 0.7648, 0.804], ["Ga", 0.0614, 0.9212, 0.4081], ["Ga", 0.2582, 0.0914, 0.4999], ["O", 0.9686, 0.6484, 0.5943], ["Ga", 0.5369, 0.1791, 0.4319], ["Ga", 0.2051, 0.1676, 0.7902], ["N", 0.1527, 0.5131, 0.6134], ["O", 0.4207, 0.1008, 0.2827], ["Ga", 0.2459, 0.681, 0.3156], ["Ga", 0.7508, 0.0988, 0.8835], ["Ga", 0.5098, 0.6885, 0.7718], ["O", 0.1761, 0.5272, 0.8314], ["Ga", 0.2831, 0.1417, 0.2519], ["O", 0.1391, 0.9176, 0.4736], ["Ga", 0.4807, 0.1454, 0.7054], ["Ga", 0.4363, 0.9484, 0.535], ["O", 0.2208, 0.0597, 0.3702], ["O", 0.7362, 0.0183, 0.8113], ["Ga", 0.1829, 0.7772, 0.4629], ["O", 0.5546, 0.3546, 0.7095], ["O", 0.0831, 0.7533, 0.403], ["O", 0.334, 0.2925, 0.2997], ["O", 0.9113, 0.0042, 0.7212], ["Ga", 0.1492, 0.665, 0.5833], ["Ga", 0.737, 0.2328, 0.6222], ["O", 0.126, 0.2261, 0.6332], ["H", 0.8036, 0.2555, 0.3091], ["H", 0.822, 0.85, 0.2368], ["H", 0.7647, 0.0056, 0.205], ["H", 0.9012, 0.078, 0.2425], ["H", 0.8582, 0.3622, 0.8783], ["H", 0.6481, 0.3758, 0.876], ["H", 0.4991, 0.0331, 0.9005], ["H", 0.7316, 0.5183, 0.9104]]}, "definitions": "The barrier for holes is the channel's valence edge less the insulator's, and that for electrons is the insulator's conduction edge less the channel's. By our own rule, the glass's valence edge passes over one filled level for every 20 anions, which in oxides usually puts it 0.2 to 0.7 eV under the highest, and with nitrogen can put it further. Its conduction edge passes over up to as many empty levels that are spread over fewer than ten atoms.", "run_times": ["r²SCAN and HSE06 on the channel in our DFT code, 2 runs (3 to 12 atoms): 22 to 28 s each on 16 vCPUs (AMD EPYC, Intel Xeon).", "melt, quench and vibrations of the glass with PET-MAD, 6 runs (124 atoms): 2,705 to 3,780 s each on 4 vCPUs (AMD EPYC).", "r²SCAN relaxation of the glass in our DFT code, 6 runs (124 atoms): 162 to 2,187 s each on 16 vCPUs (AMD EPYC, Intel Xeon).", "levels of the glass in our DFT code, once with HSE06 and twice with dielectric-dependent PBE0, 6 runs (124 atoms): 413 to 1,172 s each on 16 vCPUs (AMD EPYC, Intel Xeon).", "melt and quench of the film with PET-MAD, 16 runs (150 atoms): 1,989 to 5,674 s each on 4 vCPUs (AMD EPYC).", "relaxation of the sheet on the film with PET-MAD and D3, 16 runs (186 atoms): 515 to 1,269 s each on 4 vCPUs (AMD EPYC).", "r²SCAN+rVV10 relaxation of the stack in our DFT code, 16 runs (186 atoms): 65 to 136 s each on 16 vCPUs (AMD EPYC, Intel Xeon)."]}